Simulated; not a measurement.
{"formula": "Eu2ZnGa", "space_group": "Fm-3m", "property": "optical response and colour of a metal", "method": {"name": "r²SCAN", "program": "dft", "known_error": "In our tests on 21 metals, its reflectance near 633 nm missed the measured one by 4 percentage points in the median, but by 19 to 28 in copper, TiN and AuAl₂, and in an earlier test by 38 in VN."}, "notes": ["The spectrum is that of independent particles, without local fields or spin–orbit coupling. The free electrons' damping isn't calculated, but taken as 0.1 eV. The transitions between bands are smeared by 0.1 eV, and their lifetimes, which would smooth peaks and dips, are left out.", "A reflectance is a flat surface's at normal incidence, and the colour is that of its mirror reflection in daylight. They and ε are means over polarisations. The film is free-standing and has that mean ε, and the sunlight is AM1.5G. The sphere is far smaller than the wavelength, and a value for a range is a mean over photon energy. The dip is the lowest clear local minimum from 390 to 750 nm, and its place is only rough.", "The lowest plasmon is taken as the first energy at which ε₁ rises through zero with an ε₂ under 2, or under 5 if that zero is sharp. The strongest peak of energy loss can lie far higher. Over 8 eV ε₁ often grazes zero, so the plasmon can be many eV wide, and another zero could have counted. Its energy hasn't been tested against measurement.", "The remaining notes are on the crystal's structure and ground state.", "r²SCAN puts Eu's filled 4f levels too high, which narrows the gap of a compound of divalent Eu or closes it, and its volume can be 5% too small.", "r²SCAN can choose the wrong magnetic order in a metal."], "caution": "Some of these results are doubtful; see the notes after them.", "values": {"unscreened_plasma_energy_of_free_electrons_eV": 3.02, "polarisation_of_plasmon_and_onset": "in the direction in which the crystal conducts best", "lowest_plasmon_eV": 11.72, "interband_onset_eV": null, "reflectance_percent": {"450 nm": 58, "550 nm": 51, "633 nm": 50, "650 nm": 50}, "permittivity_at_633_nm": {"ε1": 0.53, "ε2": 17}, "dip_in_reflectance": {"wavelength_nm": 680, "reflectance_percent": 50}, "interband_ε2": {"0.5 eV": 58, "0.75 eV": 39, "1 eV": 27, "1.25 eV": 27, "1.5 eV": 19, "2 eV": 16, "3 eV": 12, "5 eV": 5.0}, "colour_CIELAB": {"L*": 77, "a*": 1, "b*": -6, "C*": 6}, "sunlight_absorbed_by_an_opaque_piece_percent": 42, "daylight_through_a_10_nm_film_percent": 26, "width_of_hyperbolic_range_eV": null, "absorption_of_a_small_sphere_in_water_um2_per_um3": {"400 to 700 nm": 16, "700 to 1350 nm": 6.8}, "mean_interband_ε2_from_800_to_2500_nm": 32}, "structure": {"cell": {"a": 7.454}, "sites": [["Eu", "8c", 0.25, 0.25, 0.25], ["Zn", "4a", 0, 0, 0], ["Ga", "4b", 0.5, 0.5, 0.5]], "relaxed_in": "r²SCAN", "starting_structure": "a calculated one from the Materials Project"}, "ground_state": {"method": "r²SCAN", "program": "dft", "energy_above_hull_meV_per_atom": 3, "magnetic_order": "antiferromagnetic"}, "notes_on_the_results": {"notes": ["The free electrons' plasma energy is 3.02 eV (3.3 along c, 2.9 along b and 2.9 along a). The plasmon is given for light polarised in the direction in which the crystal conducts best. That polarisation's ε₁ first rises through zero at 1.75 eV, but with an ε₂ of 15 that is too damped to count as a plasmon. The lowest zero that is sharp, or has little loss, is the plasmon at 11.72 eV.", "For light polarised in the direction in which the crystal conducts best, the ε₂ of the transitions between bands is already over 1 at 0.3 eV, the lowest energy that is looked at, so no onset is given. A clear window, in which it stays under 1 just above the plasmon, is looked for only where the plasmon lies under 5 eV.", "At 633 nm, depending on the polarisation, the reflectance runs from 49 to 51%, a contrast of 2 points.", "The absorption of a small sphere of it in water has no strong, clear peak between 0.5 and 5 eV, but rises to 90 μm² per μm³ by 5 eV. The sphere's plasmon needs ε₁ near −3.5 and a small ε₂.", "From 1.03 eV to 1.11 eV, ε₁ is negative for one polarisation and positive for another, and that is the widest of several such stretches. But to count as hyperbolic it has to be larger in size than ε₂ in both, and no such range is 0.05 eV wide. Within that stretch it comes nearest at 1.08 eV, where ε is −5.0 + 30i along c and 0.28 + 29i along b.", "These are the figures of the magnetic order that is given, and can change much with that order. The plasma energy and colour can be far off if the moments are false. Its magnetic order, with its orbitals, has less symmetry than the structure, and so adds to any difference between polarisations. Domains, or warmth, would average that part out. r²SCAN misplaces the f levels of Eu, so the transitions from or to them are unreliable.", "The order of its spins splits polarisations that the structure makes alike, so its contrast between polarisations and any hyperbolic range may owe something to that order, and aren't given as values.", "The remaining notes are on the crystal's structure and ground state.", "In its magnetic order, a distortion strains the crystal by up to 0.7%, which is averaged out in the structure that is given."]}, "run_times": {"this_property": ["r²SCAN single point with independent-particle optics (8 atoms, 490 k-points, 245-point k-mesh for the optics, 166 bands, k·p interpolation between the k-points, spin-polarised): 4.6 min on 4 vCPUs (Intel Xeon)."]}}